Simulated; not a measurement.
{"formula": "Na2CoP2O7", "space_group": "P4_2/mnm", "property": "phonon spectrum", "method": {"name": "harmonic phonons by finite displacements in r²SCAN+U", "program": "Our DFT code for the forces and phonopy 4.13 for the interpolation, with our own scripts for the force constants and sums", "known_error": "In our tests of r²SCAN, 11 of 136 crystals with a measured structure had an imaginary mode, and in 7 crystals whose lowest mode was at 20i to 73i cm⁻¹, VASP's lay within 9 cm⁻¹ of it."}, "notes": ["The force constants are from frozen waves at 6 distinct wavevectors, on a superlattice that is at least 15 Å across.", "The LO–TO splitting is from Born charges and ε∞ found by perturbation theory in our DFT code with PBEsol+U, on the crystal as relaxed in PBEsol+U, with a U of 3.32 eV on Co, so the longitudinal modes and the highest frequency are less sure than the rest.", "The zone's boundary is listed only where a wave doubles the cell.", "The dispersion's lines are in the reciprocal axes of the conventional cell, and run from Γ up to the wave that doubles the primitive cell. A point with * is interpolated, which is least sure for the lowest branches, and can make a real mode imaginary. At ζ = 0 the longitudinal modes have their shift for that direction. A mode with * that lies below the lowest calculated one may be the interpolation's own error. Only the lowest and the highest modes are listed, and … stands for the rest.", "A negative frequency is an imaginary one.", "The remaining notes are on the crystal's structure and ground state.", "A real form can lie above another if it is made at high pressure or temperature. DFT can also misrank two forms, as r²SCAN puts rutile above anatase, and hcp Co above bcc.", "In our tests on oxides, the gap in r²SCAN with a U missed measured ones by 0.5 eV on average, and was about as often too wide as too narrow.", "r²SCAN+U can choose the wrong magnetic order, or give one to a crystal that really has none."], "caution": "Some of these results are doubtful; see the notes after them.", "structure": {"cell": {"a": 7.751, "c": 10.257}, "sites": [["Na", "4f", 0.1451, 0.1451, 0], ["Na", "4g", 0.3064, 0.6936, 0], ["Co", "4d", 0, 0.5, 0.25], ["P", "8j", 0.3616, 0.3616, 0.2083], ["O", "4e", 0, 0, 0.3478], ["O", "8j", 0.3627, 0.3627, 0.3548], ["O", "16k", 0.0803, 0.6935, 0.3561]], "relaxed_in": "r²SCAN+U (U = 2.3 eV on Co)", "starting_structure": "a calculated one from the Materials Project"}, "values": {"has_imaginary_modes": true, "most_imaginary_frequency_cm-1": -105, "most_imaginary_at": "M", "highest_frequency_cm-1": 1232, "optical_frequencies_at_gamma_cm-1": [-97, -97, -73, -73, 11, 11, 23, 28, 66, 66, 73, 73, 73, 77, 79, 80, 88, 97, 97, 100, 100, 103, 103, 103, 103, 112, 118, 120, 120, 133, 135, 135, 137, 142, 142, 142, 143, 144, 145, 149, 150, 150, 155, 159, 159, 159, 174, 178, 178, 190, 198, 201, 204, 215, 220, 222, 229, 231, 231, 237, 244, 266, 266, 275, 275, 300, 307, 307, 311, 313, 318, 318, 321, 328, 328, 335, 335, 458, 466, 468, 468, 482, 483, 486, 486, 495, 495, 498, 498, 508, 509, 509, 511, 513, 515, 516, 516, 547, 547, 556, 556, 594, 594, 619, 619, 629, 635, 639, 659, 684, 691, 703, 715, 903, 903, 916, 916, 1012, 1012, 1017, 1017, 1023, 1027, 1036, 1037, 1055, 1055, 1056, 1070, 1070, 1075, 1124, 1146, 1146, 1157, 1159, 1169, 1169, 1172, 1184, 1232], "frequencies_at_zone_boundary_cm-1": {"M": [-105, -105, -87, -87, 30, 30, 48, 48, 53, 53, 68, 68, 68, 68, 69, 69, 74, 74, 75, 75, 95, 95, 96, 96, 100, 100, 109, 109, 111, 111, 127, 127, 129, 129, 134, 134, 139, 139, 140, 140, 155, 155, 156, 156, 163, 163, 164, 164, 176, 176, 182, 182, 204, 204, 210, 210, 229, 229, 232, 232, 240, 240, 244, 244, 249, 249, 256, 256, 304, 304, 308, 308, 310, 310, 320, 320, 321, 321, 334, 334, 465, 465, 473, 473, 484, 484, 491, 491, 496, 496, 505, 505, 510, 510, 510, 510, 513, 513, 520, 520, 542, 542, 554, 554, 598, 598, 619, 619, 631, 631, 654, 654, 687, 687, 710, 710, 921, 921, 942, 942, 1011, 1011, 1016, 1016, 1020, 1020, 1035, 1035, 1052, 1052, 1065, 1065, 1107, 1107, 1153, 1153, 1154, 1154, 1159, 1159, 1179, 1179, 1197, 1197], "A": [-104, -104, -88, -88, 31, 31, 48, 48, 66, 66, 66, 66, 73, 73, 78, 78, 79, 79, 85, 85, 93, 93, 98, 98, 102, 102, 111, 111, 121, 121, 121, 121, 126, 126, 129, 129, 137, 137, 139, 139, 149, 149, 151, 151, 162, 162, 164, 164, 178, 178, 178, 178, 214, 214, 216, 216, 221, 221, 227, 227, 242, 242, 246, 246, 247, 247, 254, 254, 306, 306, 308, 308, 314, 314, 316, 316, 322, 322, 332, 332, 465, 465, 474, 474, 484, 484, 490, 490, 498, 498, 506, 506, 510, 510, 511, 511, 514, 514, 516, 516, 548, 548, 548, 548, 600, 600, 618, 618, 633, 633, 653, 653, 688, 688, 709, 709, 924, 924, 936, 936, 1012, 1012, 1016, 1016, 1020, 1020, 1034, 1034, 1052, 1052, 1065, 1065, 1111, 1111, 1141, 1141, 1167, 1167, 1167, 1167, 1173, 1173, 1193, 1193], "X": [-103, -103, -83, -83, 34, 34, 43, 43, 60, 60, 60, 60, 70, 70, 70, 70, 83, 83, 88, 88, 95, 95, 98, 98, 103, 103, 104, 104, 110, 110, 122, 122, 130, 130, 134, 134, 138, 138, 142, 142, 153, 153, 153, 153, 159, 159, 165, 165, 170, 170, 191, 191, 193, 193, 212, 212, 214, 214, 236, 236, 236, 236, 246, 246, 246, 246, 260, 260, 303, 303, 310, 310, 313, 313, 322, 322, 325, 325, 330, 330, 464, 464, 475, 475, 485, 485, 493, 493, 494, 494, 503, 503, 505, 505, 512, 512, 522, 522, 538, 538, 541, 541, 550, 550, 596, 596, 619, 619, 632, 632, 652, 652, 686, 686, 709, 709, 913, 913, 935, 935, 1011, 1011, 1017, 1017, 1021, 1021, 1036, 1036, 1056, 1056, 1072, 1072, 1099, 1099, 1149, 1149, 1150, 1150, 1163, 1163, 1173, 1173, 1207, 1207], "R": [-101, -101, -86, -86, 39, 39, 58, 58, 61, 61, 65, 65, 70, 70, 74, 74, 81, 81, 86, 86, 99, 99, 101, 101, 105, 105, 110, 110, 117, 117, 118, 118, 124, 124, 132, 132, 136, 136, 144, 144, 148, 148, 153, 153, 155, 155, 161, 161, 179, 179, 182, 182, 198, 198, 208, 208, 221, 221, 227, 227, 240, 240, 241, 241, 254, 254, 254, 254, 307, 307, 307, 307, 316, 316, 320, 320, 327, 327, 327, 327, 467, 467, 471, 471, 489, 489, 489, 489, 495, 495, 504, 504, 505, 505, 510, 510, 530, 530, 531, 531, 540, 540, 546, 546, 598, 598, 617, 617, 635, 635, 651, 651, 687, 687, 708, 708, 918, 918, 927, 927, 1012, 1012, 1016, 1016, 1022, 1022, 1034, 1034, 1062, 1062, 1063, 1063, 1117, 1117, 1119, 1119, 1160, 1160, 1164, 1164, 1183, 1183, 1203, 1203], "Z": [-93, -93, -78, -78, -19, -19, 18, 18, 20, 20, 61, 61, 66, 66, 83, 83, 85, 85, 89, 89, 92, 92, 99, 99, 112, 112, 114, 114, 115, 115, 125, 125, 125, 125, 131, 131, 137, 137, 139, 139, 145, 145, 150, 150, 159, 159, 160, 160, 170, 170, 176, 176, 187, 187, 212, 212, 220, 220, 229, 229, 233, 233, 250, 250, 267, 267, 273, 273, 304, 304, 312, 312, 313, 313, 319, 319, 329, 329, 333, 333, 462, 462, 468, 468, 482, 482, 486, 486, 497, 497, 500, 500, 510, 510, 512, 512, 512, 512, 513, 513, 549, 549, 554, 554, 595, 595, 618, 618, 634, 634, 655, 655, 689, 689, 710, 710, 906, 906, 912, 912, 1012, 1012, 1016, 1016, 1026, 1026, 1036, 1036, 1055, 1055, 1064, 1064, 1070, 1070, 1142, 1142, 1151, 1151, 1165, 1165, 1172, 1172, 1230, 1230]}, "dispersion_cm-1": {"(ζ, 0, 0)": {"ζ = 0": [-97, -97, -73, -71, 0, 0, 0, 11, 11, 23, 28, 66, 72, 73, 73, 73, 77, 79, 80, 88, "…", 1169, 1172, 1174, 1184, 1232], "ζ = 1/4*": [-100, -99, -80, -76, 6, 31, 34, 34, 40, 53, 58, 62, 63, 66, 69, "…", 1169, 1171, 1174, 1191, 1224], "ζ = 11/24*": [-103, -103, -84, -83, 30, 39, 42, 44, 55, 59, 61, 64, 66, 69, 71, "…", 1164, 1173, 1173, 1204, 1210], "ζ = 1/2": [-103, -103, -83, -83, 34, 34, 43, 43, 60, 60, 60, 60, 70, 70, 70, 70, 83, 83, 88, 88, 95, 95, 98, 98, 103, 103, 104, 104, 110, 110, "…", 1149, 1149, 1150, 1150, 1163, 1163, 1173, 1173, 1207, 1207]}, "(ζ, ζ, 0)": {"ζ = 0": [-97, -97, -73, -71, 0, 0, 0, 11, 11, 23, 28, 66, 72, 73, 73, 73, 77, 79, 80, 88, "…", 1169, 1172, 1174, 1184, 1232], "ζ = 1/4*": [-105, -98, -87, -76, 20, 28, 38, 42, 46, 54, 58, 62, 72, 73, 74, "…", 1167, 1173, 1175, 1192, 1218], "ζ = 1/3*": [-106, -101, -88, -80, 29, 32, 41, 42, 54, 56, 62, 62, 66, 72, 72, "…", 1163, 1174, 1177, 1195, 1209], "ζ = 1/2": [-105, -105, -87, -87, 30, 30, 48, 48, 53, 53, 68, 68, 68, 68, 69, 69, 74, 74, 75, 75, 95, 95, 96, 96, 100, 100, 109, 109, 111, 111, "…", 1153, 1153, 1154, 1154, 1159, 1159, 1179, 1179, 1197, 1197]}, "(0, 0, ζ)": {"ζ = 0": [-97, -97, -73, -73, 0, 0, 0, 11, 11, 23, 28, 66, 66, 73, 73, 73, 77, 79, 80, 88, 97, 97, 100, 100, "…", 1159, 1169, 1169, 1184, 1221, 1232], "ζ = 1/4*": [-95, -95, -75, -75, -16, -16, 18, 18, 19, 25, 45, 65, 66, 66, 66, 78, 78, 85, 89, 95, 95, 99, 99, "…", 1163, 1168, 1168, 1181, 1224, 1232], "ζ = 1/2": [-93, -93, -78, -78, -19, -19, 18, 18, 20, 20, 61, 61, 66, 66, 83, 83, 85, 85, 89, 89, 92, 92, 99, 99, 112, 112, 114, 114, 115, 115, "…", 1142, 1142, 1151, 1151, 1165, 1165, 1172, 1172, 1230, 1230]}}, "density_of_states": {"bin_width_cm-1": 100, "percent_of_modes": [13, 21, 10, 8, 7, 11, 6, 1, 0, 3, 9, 7, 1], "percent_imaginary": 2.8}, "mean_frequency_cm-1": null, "zero_point_energy_meV_per_atom": null, "vibrational_entropy_J_per_K_mol_atoms": null, "isochoric_heat_capacity_J_per_K_mol_atoms": null}, "ground_state": {"method": "r²SCAN+U", "program": "our DFT code", "energy_above_hull_meV_per_atom": 11, "magnetic_order": "antiferromagnetic"}, "notes_on_the_results": {"notes": ["There are imaginary modes at 6 of the 6 wavevectors that were calculated. The lowest calculated mode is 105i cm⁻¹ at M. It has 96% of its kinetic energy on O, and moves the atoms mostly perpendicular to c. O moves furthest. So the crystal would distort at 0 K, unless zero-point motion prevents it. Heat can make such a structure stable, which harmonic phonons can't show.", "The optical frequencies at Γ are without the shift of the longitudinal modes, which takes none above the highest.", "The sums over the modes don't count as values, since they need every mode to be real. With every imaginary mode, which is 2.8% of all, taken as a real one of the same size, the sums over the zone give a mean frequency of 438 cm⁻¹, a zero-point energy of 81.5 meV per atom, and at 298 K an entropy of 21.6 and a heat capacity of 17.3 J/(K·mol of atoms). The lowest gap in the spectrum runs from 279 to 300 cm⁻¹.", "The forces are those of its calculated antiferromagnetic order at 0 K.", "The remaining notes are on the crystal's structure and ground state.", "The crystal lies 11 meV per atom above another structure of this formula, one built by analogy with a form of Na₂ZnP₂O₇, in space group P2_1/c."]}, "run_times": {"this_property": ["Our DFT code, r²SCAN+U single point, 93 runs (spin-polarised): from 31 s (48 atoms, 32 k-points) to 3.4 min (96 atoms, 16 k-points) on 16 vCPUs, summing to 2.8 h.", "Our DFT code, PBEsol+U single point, 2 runs (48 atoms, 3×3×3 k-mesh, spin-polarised): 49 to 50 s each on 4 vCPUs (AMD EPYC).", "Our DFT code, PBEsol+U single point (48 atoms, 64 k-points, spin-polarised): 38 s on 16 vCPUs (AMD EPYC).", "Our DFT code, PBEsol+U search for the lowest filling of the orbitals (48 atoms, 4 k-points, spin-polarised, light settings): 77 s on 4 vCPUs (AMD EPYC).", "Our DFT code, PBEsol+U relaxation (48 atoms, 3×3×3 k-mesh, spin-polarised, 6 steps): 28 s on 16 vCPUs (AMD EPYC).", "Our DFT code, PBEsol+U single point with band energies, 2 runs (48 atoms, 64 k-points, spin-polarised): 63 s (bands at 29 k-points) and 64 s (bands at 21 k-points) on 16 vCPUs (AMD EPYC).", "Our DFT code, PBEsol+U DFPT permittivity and Born charges with their ground state (48 atoms, 3×3×3 k-mesh, further k-points of its own for the field's response, spin-polarised): 98 s on 16 vCPUs (AMD EPYC).", "phonopy, phonon spectrum and thermal properties from given force constants (48 atoms): 10 s on 4 vCPUs (AMD EPYC).", "phonopy, phonon density of states from given force constants (48 atoms): 3 s on 4 vCPUs (AMD EPYC).", "phonopy, phonon dispersion from given force constants (48 atoms): 3 s on 4 vCPUs (AMD EPYC).", "Together these used 46 vCPU-hours."]}}